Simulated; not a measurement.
{"formula": "TiAl3", "space_group": "I4/mmm", "property": "relaxed structure and ground state", "method": {"name": "PBEsol", "program": "VASP 6.6.1", "in_general": "The crystal is relaxed with density functional theory in VASP, a plane-wave PAW code, using PBEsol, a GGA functional, with spin. DFT starts from a learned potential's guess (PET-MAD or PET-OMat) where that lies near the starting structure, and from the starting structure too where the guess goes far. A few collinear magnetic orders are tried wherever a moment survives, and the relaxation keeps the starting symmetry unless such an order lowers it. All this is at 0 K, for perfectly ordered crystals, without zero-point energy, spin–orbit coupling, a Hubbard U or long-range dispersion forces. VASP gives the energies, forces and stresses, and our own optimiser moves the atoms and the cell, with the stress corrected for the finite cutoff."}, "values": {"volume_Å3_per_atom": 15.58, "density_g_per_cm3": 3.43, "formation_energy_eV_per_atom": -0.402, "band_gap_eV": 0.0, "magnetic_order": "none"}, "structure": {"cell": {"a": 3.817, "c": 8.556}, "sites": [["Ti", "2a", 0, 0, 0], ["Al", "2b", 0, 0, 0.5], ["Al", "4d", 0, 0.5, 0.25]], "relaxed_in": "PBEsol", "starting_structure": "a calculated one from the Materials Project", "before_relaxation": {"space_group": "I4/mmm", "cell": {"a": 3.822, "c": 8.561}, "sites": [["Ti", "2a", 0, 0, 0], ["Al", "2b", 0, 0, 0.5], ["Al", "4d", 0, 0.5, 0.25]]}}, "notes_on_the_results": {"notes": ["Relaxed TiAl₃: space group I4/mmm, 4 atoms in the primitive cell, 15.58 Å³ per atom, 3.43 g/cm³", "Neighbours: Ti has 12 Al (4 at 2.70 and 8 at 2.87 Å) [cuboctahedron]. Al1 has 4 Ti at 2.70 Å and 8 Al at 2.87 Å [cuboctahedron]. Al2 has 8 Al (4 at 2.70 and 4 at 2.87 Å) and 4 Ti at 2.87 Å [cuboctahedron]. The shortest Ti–Ti distance is 3.82 Å.", "Formation energy: −0.402 eV per atom, from ω-Ti (space group P6/mmm; PBEsol puts this form 14 meV per atom lower than hcp Ti) and fcc Al (space group Fm-3m).", "Magnetism: no moments survive from a start with parallel spins.", "Band gap (PBEsol): none, so it is a metal. The density of states at the Fermi level, averaged over about 0.1 eV, is 0.43 per eV per atom."]}, "run_times": {"this_calculation": ["VASP, PBEsol single point (4 atoms, 75 k-points, spin-polarised, light settings): 11 s on 16 vCPUs (Intel Xeon).", "The learned potential PET-OMat, finite-difference Hessian to precondition DFT's relaxation, 2 runs (4 atoms): 8 to 9 s each on 4 vCPUs.", "VASP, PBEsol relaxation, 2 runs (4 atoms, 3 steps): 20 s (400 k-points) and 61 s (2,025 k-points) on 16 vCPUs (Intel Xeon).", "VASP, PBEsol single point with band energies (4 atoms, 800 k-points, bands at 153 k-points): 16 s on 16 vCPUs (Intel Xeon).", "Together these used 30 vCPU-minutes."]}}